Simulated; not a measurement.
{"series": "A free film of a compound in the phase monoclinic (P2₁/c) with (-111) faces, 5 layers of cations thick, at -3% biaxial strain, bare", "what_changes": "the compound", "about": "These values are gathered from the members' own records, and the series may have further members that aren't given here. A pair of members is compared in the methods that have both. The methods disagree on it if two put it in opposite orders, each by more than any stated margin, and it's otherwise too close to tell if one is within that margin. Signs are counted likewise. A percentage is null where the mean size is within the margin. Agreement between methods doesn't show that they're right.", "quantities": [{"quantity": "the mean surface energy of its two faces, in J/m²", "methods_and_checks": ["Single points, in VASP unless another code is named, on r²SCAN+rVV10 structures that the learned potential PET-MAD searched, at 0 K with static nuclei. One-shot HSE06 is HSE06's energy and levels on r²SCAN+rVV10's orbitals, without self-consistency. r²SCAN+rVV10's bare surface energies, as means over Wulff shapes, against 17 measured on oxides, nearly all by calorimetry on powders: 28% off on average (our mark is 25%), and 7 are too large in size; the changes between them are 79% off (mark 50%), and 37 of 49 go the right way. This missed our marks. The measurements disagree too: monoclinic ZrO2 has 3.45 J/m² by its heat of solution (Radha et al., 2009), and 1.93 by that of adsorbing water (Drazin and Castro, 2015). r²SCAN+rVV10's shifts of the outer atoms, against 18 from diffraction on TiO2, Al2O3, MgO and ZnO: 64% off on average (our mark is 40%), and 12 are too large in size; 16 of 18 have the right sign. This missed our marks. A search with twice the effort, from another seed, found a lower form, by over 0.02 J/m², in 0 of 40 bare films that keep their phase. The largest gain was 0.00 J/m², or 0% of their mean surface energy. The records give the forms so found, but a film with no such start may have missed as much."], "members": [{"member": "HfO2", "r²SCAN+rVV10": 1.397, "r²SCAN": 1.12, "PBEsol": 1.059, "LDA": 1.319, "one-shot HSE06": 0.968}, {"member": "ZrO2", "r²SCAN+rVV10": 1.254, "r²SCAN": 0.999, "PBEsol": 0.966, "LDA": 1.216, "one-shot HSE06": 0.884}, {"member": "Hf0.5Zr0.5O2", "r²SCAN+rVV10": 1.323, "r²SCAN": 1.057, "PBEsol": 1.011, "LDA": 1.268, "one-shot HSE06": 0.924}], "agreement": {"margin": 0.02, "all methods": {"on_each_member's_sign": {"agree": 3, "disagree": 0}, "on_each_pair's_order": {"agree": 3, "disagree": 0}}, "r²SCAN against r²SCAN+rVV10": {"on_each_member's_sign": {"agree": 3, "disagree": 0}, "on_each_pair's_order": {"agree": 3, "disagree": 0}, "mean_difference": -0.266, "mean_absolute_difference_as_percent_of_the_mean_size": 20.1, "mean_absolute_difference_in_changes_between_members_as_percent_of_their_mean_size": 15.4}, "PBEsol against r²SCAN+rVV10": {"on_each_member's_sign": {"agree": 3, "disagree": 0}, "on_each_pair's_order": {"agree": 3, "disagree": 0}, "mean_difference": -0.313, "mean_absolute_difference_as_percent_of_the_mean_size": 23.6, "mean_absolute_difference_in_changes_between_members_as_percent_of_their_mean_size": 35.0}, "LDA against r²SCAN+rVV10": {"on_each_member's_sign": {"agree": 3, "disagree": 0}, "on_each_pair's_order": {"agree": 3, "disagree": 0}, "mean_difference": -0.057, "mean_absolute_difference_as_percent_of_the_mean_size": 4.3, "mean_absolute_difference_in_changes_between_members_as_percent_of_their_mean_size": 28.0}, "one-shot HSE06 against r²SCAN+rVV10": {"on_each_member's_sign": {"agree": 3, "disagree": 0}, "on_each_pair's_order": {"agree": 3, "disagree": 0}, "mean_difference": -0.399, "mean_absolute_difference_as_percent_of_the_mean_size": 30.1, "mean_absolute_difference_in_changes_between_members_as_percent_of_their_mean_size": 41.3}}}, {"quantity": "the film's energy over the compound's usual crystal, in meV per cation", "methods_and_checks": ["Single points, in VASP unless another code is named, on r²SCAN+rVV10 structures that the learned potential PET-MAD searched, at 0 K with static nuclei. One-shot HSE06 is HSE06's energy and levels on r²SCAN+rVV10's orbitals, without self-consistency. r²SCAN+rVV10's bare surface energies, as means over Wulff shapes, against 17 measured on oxides, nearly all by calorimetry on powders: 28% off on average (our mark is 25%), and 7 are too large in size; the changes between them are 79% off (mark 50%), and 37 of 49 go the right way. This missed our marks. The measurements disagree too: monoclinic ZrO2 has 3.45 J/m² by its heat of solution (Radha et al., 2009), and 1.93 by that of adsorbing water (Drazin and Castro, 2015). r²SCAN+rVV10's shifts of the outer atoms, against 18 from diffraction on TiO2, Al2O3, MgO and ZnO: 64% off on average (our mark is 40%), and 12 are too large in size; 16 of 18 have the right sign. This missed our marks. A search with twice the effort, from another seed, found a lower form, by over 0.02 J/m², in 0 of 40 bare films that keep their phase. The largest gain was 0.00 J/m², or 0% of their mean surface energy. The records give the forms so found, but a film with no such start may have missed as much."], "members": [{"member": "HfO2", "r²SCAN+rVV10": 452.2, "r²SCAN": 397.9, "PBEsol": 363.0, "LDA": 384.5, "one-shot HSE06": 353.2}, {"member": "ZrO2", "r²SCAN+rVV10": 414.2, "r²SCAN": 363.0, "PBEsol": 321.9, "LDA": 347.9, "one-shot HSE06": 317.7}, {"member": "Hf0.5Zr0.5O2", "r²SCAN+rVV10": 432.7, "r²SCAN": 379.8, "PBEsol": 341.7, "LDA": 366.0, "one-shot HSE06": 334.6}], "agreement": {"margin": 3.0, "all methods": {"on_each_member's_sign": {"agree": 3, "disagree": 0}, "on_each_pair's_order": {"agree": 3, "disagree": 0}}, "r²SCAN against r²SCAN+rVV10": {"on_each_member's_sign": {"agree": 3, "disagree": 0}, "on_each_pair's_order": {"agree": 3, "disagree": 0}, "mean_difference": -52.8, "mean_absolute_difference_as_percent_of_the_mean_size": 12.2, "mean_absolute_difference_in_changes_between_members_as_percent_of_their_mean_size": 8.2}, "PBEsol against r²SCAN+rVV10": {"on_each_member's_sign": {"agree": 3, "disagree": 0}, "on_each_pair's_order": {"agree": 3, "disagree": 0}, "mean_difference": -90.8, "mean_absolute_difference_as_percent_of_the_mean_size": 21.0, "mean_absolute_difference_in_changes_between_members_as_percent_of_their_mean_size": 8.2}, "LDA against r²SCAN+rVV10": {"on_each_member's_sign": {"agree": 3, "disagree": 0}, "on_each_pair's_order": {"agree": 3, "disagree": 0}, "mean_difference": -66.9, "mean_absolute_difference_as_percent_of_the_mean_size": 15.4, "mean_absolute_difference_in_changes_between_members_as_percent_of_their_mean_size": 3.7}, "one-shot HSE06 against r²SCAN+rVV10": {"on_each_member's_sign": {"agree": 3, "disagree": 0}, "on_each_pair's_order": {"agree": 3, "disagree": 0}, "mean_difference": -97.9, "mean_absolute_difference_as_percent_of_the_mean_size": 22.6, "mean_absolute_difference_in_changes_between_members_as_percent_of_their_mean_size": 6.6}}}, {"quantity": "the film's gap, in eV", "methods_and_checks": ["Single points, in VASP unless another code is named, on r²SCAN+rVV10 structures that the learned potential PET-MAD searched, at 0 K with static nuclei. One-shot HSE06 is HSE06's energy and levels on r²SCAN+rVV10's orbitals, without self-consistency. The crystals' ionisation energies in HSE06, one-shot or self-consistent, against 9 from photoemission on oxides and GaN: 7% off on average (our mark is 10%), and 3 are too large in size; the changes between them are 71% off (mark 50%), and 24 of 27 go the right way. This missed our marks. A search with twice the effort, from another seed, found a lower form, by over 0.02 J/m², in 0 of 40 bare films that keep their phase. The largest gain was 0.00 J/m², or 0% of their mean surface energy. The records give the forms so found, but a film with no such start may have missed as much. One-shot gaps are wider than self-consistent ones by 10% in TiO2, 32% in CeO2, and within 5% of them in our other compounds that had both."], "members": [{"member": "HfO2", "r²SCAN+rVV10": 4.41, "one-shot HSE06": 5.63}, {"member": "ZrO2", "r²SCAN+rVV10": 4.14, "one-shot HSE06": 5.33}, {"member": "Hf0.5Zr0.5O2", "r²SCAN+rVV10": 4.22, "one-shot HSE06": 5.43}], "agreement": {"margin": 0.05, "one-shot HSE06 against r²SCAN+rVV10": {"on_each_member's_sign": {"agree": 3, "disagree": 0}, "on_each_pair's_order": {"agree": 3, "disagree": 0}, "mean_difference": 1.21, "mean_absolute_difference_as_percent_of_the_mean_size": 28.3, "mean_absolute_difference_in_changes_between_members_as_percent_of_their_mean_size": 11.1}}}, {"quantity": "the crystal's ionisation energy through the film's faces, as their mean, in eV", "methods_and_checks": ["Single points, in VASP unless another code is named, on r²SCAN+rVV10 structures that the learned potential PET-MAD searched, at 0 K with static nuclei. One-shot HSE06 is HSE06's energy and levels on r²SCAN+rVV10's orbitals, without self-consistency. The crystals' ionisation energies in HSE06, one-shot or self-consistent, against 9 from photoemission on oxides and GaN: 7% off on average (our mark is 10%), and 3 are too large in size; the changes between them are 71% off (mark 50%), and 24 of 27 go the right way. This missed our marks. A search with twice the effort, from another seed, found a lower form, by over 0.02 J/m², in 0 of 40 bare films that keep their phase. The largest gain was 0.00 J/m², or 0% of their mean surface energy. The records give the forms so found, but a film with no such start may have missed as much. One-shot gaps are wider than self-consistent ones by 10% in TiO2, 32% in CeO2, and within 5% of them in our other compounds that had both."], "members": [{"member": "HfO2", "r²SCAN+rVV10": 7.65, "one-shot HSE06": 8.4}, {"member": "ZrO2", "r²SCAN+rVV10": 7.57, "one-shot HSE06": 8.31}, {"member": "Hf0.5Zr0.5O2", "r²SCAN+rVV10": 7.6, "one-shot HSE06": 8.34}], "agreement": {"margin": 0.05, "one-shot HSE06 against r²SCAN+rVV10": {"on_each_member's_sign": {"agree": 3, "disagree": 0}, "on_each_pair's_order": {"agree": 1, "disagree": 0, "too_close_to_tell": 2}, "mean_difference": 0.743, "mean_absolute_difference_as_percent_of_the_mean_size": 9.8, "mean_absolute_difference_in_changes_between_members_as_percent_of_their_mean_size": 12.5}}}, {"quantity": "the mean surface stress, in N/m", "methods_and_checks": ["Single points, in VASP unless another code is named, on r²SCAN+rVV10 structures that the learned potential PET-MAD searched, at 0 K with static nuclei. One-shot HSE06 is HSE06's energy and levels on r²SCAN+rVV10's orbitals, without self-consistency. It hasn't been checked against measurements. A search with twice the effort, from another seed, found a lower form, by over 0.02 J/m², in 0 of 40 bare films that keep their phase. The largest gain was 0.00 J/m², or 0% of their mean surface energy. The records give the forms so found, but a film with no such start may have missed as much."], "members": [{"member": "HfO2", "r²SCAN+rVV10": 4.64}, {"member": "ZrO2", "r²SCAN+rVV10": 4.5}, {"member": "Hf0.5Zr0.5O2", "r²SCAN+rVV10": 4.58}]}]}